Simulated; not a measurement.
{"formula": "NaSr2BiS4", "space_group": "Imma", "property": "electric field gradients and quadrupole couplings", "method": {"name": "r²SCAN+rVV10", "program": "dft", "known_error": "In our tests on 74 crystals, 83 quadrupole couplings of various elements lay typically 10% from the measured ones, and within 25% four times in five, though small ones can be far off."}, "notes": ["The gradients are for atoms at rest. Vzz is the tensor's principal value of largest size. A coupling is the size of eQVzz/h, for the isotope's tabulated quadrupole moment Q (Stone, IAEA, INDC(NDS)-0833, 2021, and for Bi arXiv:2503.19488). A site's number counts its element's sites in the structure's order. The gradients are calculated with harder PAW data than usual, which can change the gradients at elements other than Bi by about a tenth.", "Spin–orbit coupling is left out, which can move the gradients at and beside Bi. In our tests it moved some heavy elements' by next to nothing, and Bi's in Bi₂Se₃ by over half.", "The remaining notes are on the crystal's structure and ground state.", "Without spin–orbit coupling, the gap in r²SCAN+rVV10 of a compound of Pb, Bi or Po can be far wider than the real one, as it is in PbTe and Bi₂Te₃.", "With spin–orbit coupling a gap in r²SCAN+rVV10 is usually too narrow, so it needn't be nearer the real one than the gap without."], "caution": "Some of these results are doubtful; see the notes after them.", "structure": {"cell": {"a": 8.257, "b": 8.379, "c": 11.624}, "sites": [["Na", "4a", 0, 0, 0], ["Sr", "4b", 0, 0, 0.5], ["Sr", "4c", 0.25, 0.25, 0.25], ["Bi", "4d", 0.25, 0.25, 0.75], ["S", "8h", 0, 0.0108, 0.7534], ["S", "8i", 0.2514, 0.25, 0.5063]], "relaxed_in": "r²SCAN+rVV10", "starting_structure": "a calculated one from the Alexandria database"}, "values": {"sites": {"Na": {"Vzz_1e21_V_per_m2": -0.149, "asymmetry": 0.83, "isotope": "23Na", "quadrupole_coupling_size_MHz": 0.376, "highest_NQR_line_MHz": 0.208}, "Sr1": {"Vzz_1e21_V_per_m2": 2.14, "asymmetry": 0.32, "isotope": "87Sr", "quadrupole_coupling_size_MHz": 15.8, "highest_NQR_line_MHz": 2.61}, "Sr2": {"Vzz_1e21_V_per_m2": -2.35, "asymmetry": 0.69, "isotope": "87Sr", "quadrupole_coupling_size_MHz": 17.3, "highest_NQR_line_MHz": 2.77}, "Bi": {"Vzz_1e21_V_per_m2": -21.0, "asymmetry": 0.11, "Vzz_axis": "along c (towards a neighbouring S)", "isotope": "209Bi", "quadrupole_coupling_size_MHz": 214, "highest_NQR_line_MHz": 35.6}, "S1": {"Vzz_1e21_V_per_m2": -7.5, "asymmetry": 0.03, "isotope": "33S", "quadrupole_coupling_size_MHz": 12.6, "highest_NQR_line_MHz": 6.29}, "S2": {"Vzz_1e21_V_per_m2": 7.22, "asymmetry": 0.02, "isotope": "33S", "quadrupole_coupling_size_MHz": 12.1, "highest_NQR_line_MHz": 6.06}}}, "ground_state": {"method": "r²SCAN+rVV10", "program": "dft", "energy_above_hull_meV_per_atom": 46, "magnetic_order": "none"}, "notes_on_the_results": {"notes": ["Among the atoms of Bi, Vzz lies along 2 different directions.", "By Löwdin's projections, Bi's p orbital along the axis of Vzz holds 0.73 electrons, and the two across it 0.67 each on average. These counts move charge from anions to cations, so they compare only between sites with like neighbours, and to about 0.03 electron. In our tests an imbalance of under 0.2 electron followed the gradient poorly.", "Where the asymmetry is near 1, Vzz's sign and axis say little."]}, "run_times": {"this_property": ["r²SCAN+rVV10 single point with electric field gradients (16 atoms, 5×5×5 k-mesh, 800 eV cutoff): 18 s on 16 vCPUs (Intel Xeon).", "r²SCAN+rVV10 single point (16 atoms, 5×5×5 k-mesh): 10 s on 16 vCPUs (Intel Xeon).", "Together these used 7.5 vCPU-minutes."]}}